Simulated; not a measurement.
{"formula": "Tb4Sb3", "space_group": "I-43d", "property": "orbital make-up of the electronic states", "method": {"name": "r²SCAN+rVV10, with Löwdin's projections of the states", "program": "our DFT code", "known_error": "In our tests on 61 crystals, our DFT code and VASP agreed within 0.05 eV on a centre and 1 point on a share nine times in ten, but another choice of orbitals often changes a share by 10 to 60% of itself, and typically moves a centre by 0.1 eV, or by 0.3 for an early metal's d and 0.7 for a metal's p."}, "notes": ["Our DFT code projects the states on free atoms' orbitals, made orthogonal by Löwdin's method, and our own script averages over energy, so counts and shares are approximate.", "A shell's centre is the mean energy of the middle 80% of its filled states, over all its element's atoms, and its marks are the means around their 10% and 90% points. Its count includes its share of the bonds, so a formally empty shell has one too.", "Energies are from the Fermi level, and states are counted down to −17 eV. A shell may have gaps between its marks, so its centre is a mean and needn't be a level. Weight in a distant band can pull a mark far out, and the centre too.", "Densities of states are of both spins, and are converged to about 5%, except beside narrow peaks and in dips. Those at the Fermi level are averaged over about 0.1 eV, so beside a steep edge they take in its tail.", "The rest of the states lies in shells that aren't named, such as most elements' outer s, or in no orbital, as between the atoms. Most metals' empty p shells aren't projected on, so their neighbours' counts and shares take in part of that weight.", "The d shell of Tb is wide enough to take in part of the neighbours' states, so its weight in the filled states and at the Fermi level can be too high.", "These states are calculated without spin–orbit coupling, which would split Sb 5p.", "The remaining notes are on the crystal's structure and ground state.", "Tb is calculated as trivalent, with its 4f electrons held in the core, so their moment and levels are left out. Its PAW file is pslibrary's, regenerated with an added f projector that was set by agreement with VASP.", "The ground state's values with spin–orbit coupling are our DFT code's without it, plus the changes that VASP finds in r²SCAN, since our DFT code can't add it with our PAW files that hold 4f electrons in the core."], "structure": {"cell": {"a": 9.162}, "sites": [["Tb", "16c", 0.0718, 0.0718, 0.0718], ["Sb", "12a", 0.375, 0, 0.25]], "relaxed_in": "r²SCAN+rVV10", "starting_structure": "a measured one from the Crystallography Open Database"}, "values": {"filled_shells": {"Tb 5d": {"electrons_per_atom": 2.2, "centre_eV": -2.35, "lower_mark_eV": null, "upper_mark_eV": -0.2}, "Sb 5s": {"electrons_per_atom": 1.5, "centre_eV": -9.83, "lower_mark_eV": -10.4, "upper_mark_eV": -8.9}, "Sb 5p": {"electrons_per_atom": 3.7, "centre_eV": -3.07, "lower_mark_eV": -4.5, "upper_mark_eV": -1.9}}, "states_at_the_fermi_level_per_eV_per_atom": 0.92, "mean_states_per_eV_per_atom_in_ranges_from_the_fermi_level": {"−1.5 to 0 eV": 0.31, "−0.3 to 0 eV": 0.99, "0 to 0.3 eV": 0.94, "0 to 1.5 eV": 0.7}, "shares_at_the_fermi_level_percent": {"Tb 5d": 84, "Sb 5p": 7, "the rest": 8}, "states_at_the_fermi_level_per_eV_per_atom_of_its_element": {"Tb 5d": 1.36, "Sb 5s": 0.009, "Sb 5p": 0.15}}, "ground_state": {"method": "r²SCAN+rVV10", "program": "our DFT code", "energy_above_hull_meV_per_atom": 31, "magnetic_order_without_4f_moments": "none"}, "notes_on_the_results": {"notes": ["Part of Tb 5d lies far down, among the s bands, which pull its lower mark down to −7.2 eV, so that isn't given as a value.", "Within 1.5 eV of the Fermi level the density of states, per eV and atom and averaged over about 0.1 eV, is highest (1.16) at −0.25 eV. It stays above half of that from −0.42 to +0.38 eV. Unaveraged, it is under 0.002, as in a gap or a very light band, from about −0.88 to −0.53 eV."]}, "run_times": {"this_property": ["Our DFT code, r²SCAN+rVV10 single point with density of states (14 atoms, 6×6×6 k-mesh, 10×10×10 k-mesh for the density of states): 41 s on 16 vCPUs (AMD EPYC)."]}}